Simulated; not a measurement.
{"formula": "LaAlO3", "space_group": "I4/mcm", "property": "large polarons", "method": {"name": "r²SCAN, by Fröhlich's model and Feynman's solution of it, from the band masses, the Born charges and the vibrations at Γ", "program": "dft", "known_error": "In our tests on six simple semiconductors and halides, the electrons' coupling lay within 20% of the value that follows from measurements in five (listed by Devreese, arXiv:cond-mat/0004497) and was half of it in CuCl (whose measured phonon we took from memory), and holes, edges of d or f bands and compounds of Pb, Bi or Po weren't tested."}, "notes": ["Masses are in electron masses, at the polar phonons' energy from each band edge, and α is the Fröhlich coupling. The model leaves out short-range forces, which can trap a carrier whatever its α.", "Here k is in the reciprocal vectors of the cell that is given.", "The remaining notes are on the crystal's structure and ground state.", "A measured crystal that otherwise matches it is reported with a distortion to a lower symmetry, which the calculated one lacks.", "The gap in r²SCAN is typically 20 to 30% too narrow, by our tests."], "caution": "Some of these results are doubtful; see the notes after them.", "values": {"electron_frohlich_coupling": null, "electron_polaron_binding_meV": null, "electron_polaron_mass_m_e": null, "hole_frohlich_coupling": null, "hole_polaron_binding_meV": null, "hole_polaron_mass_m_e": null, "mean_longitudinal_polar_phonon_meV": null}, "structure": {"cell": {"a": 5.353, "c": 7.608}, "sites": [["La", "4b", 0, 0.5, 0.25], ["Al", "4c", 0, 0, 0], ["O", "4a", 0, 0, 0.25], ["O", "8h", 0.225, 0.725, 0]], "relaxed_in": "r²SCAN", "starting_structure": "a calculated one from the Materials Project"}, "ground_state": {"method": "r²SCAN", "program": "dft", "energy_above_hull_meV_per_atom": 0, "magnetic_order": "none"}, "notes_on_the_results": {"notes": ["A vibration at Γ is too near zero to tell whether the crystal would distort. It lies at 30i cm⁻¹, and its kinetic energy is 99% O.", "ε∞ is 4.40. What follows is for the undistorted crystal, and leaves out any vibration that stays imaginary with the long wave's own field. By the others, 1/ε∞ − 1/ε₀, as a mean over directions, is 0.190. The longitudinal polar modes that screen most lie between 34 and 90 meV. Of all this, only ε∞ counts as a value.", "Electrons, at Γ: the conductivity mass is 0.58, and α uses ⟨√m⟩² = 0.58. Summed over the polar modes, α is 2.06, and with a mean phonon of 70 meV the length √(ħ/2mω) is 9.7 Å. The polaron is bound by 148 meV, and its mass is 0.86. None of these numbers for the electrons counts as a value, since the crystal may distort.", "Holes, at the zone-boundary point k = (0, 0, 1): the conductivity mass is 1.5, and α uses ⟨√m⟩² = 1.6. Summed over the polar modes, α is 3.46, and with a mean phonon of 70 meV the length √(ħ/2mω) is 5.8 Å. The polaron is bound by 254 meV, and its mass is 3.6. By direction and band, the masses run from about 1.1 to 3.8 or more, so one mass stands for them only roughly. So heavy a carrier, with so short a length, may really be a small polaron, which this model doesn't describe. Another valley at a point near k = (0.36, 0.36, 0), 0.06 eV further from the gap, is left out. None of these numbers for the holes counts as a value, since the crystal may distort."]}, "run_times": {"this_property": ["r²SCAN DFPT Γ-point phonons, permittivity and Born charges with their ground state (10 atoms, 75 k-points, further k-points of its own for the field's response): 17 s on 4 vCPUs (AMD EPYC).", "r²SCAN single point with band energies, 5 runs (10 atoms, 75 k-points): from 3 s (bands at 7 k-points) to 10 s (bands at 49 k-points) on 4 vCPUs, summing to 26 s.", "Together these used 2.9 vCPU-minutes."]}}